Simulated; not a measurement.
{"formula": "Sn(SCN)F", "space_group": "Pnma", "property": "Bader charges", "method": {"name": "r²SCAN+rVV10, with Bader's analysis of the density", "program": "our DFT code", "known_error": "In our tests on over 100 crystals, our DFT code's and VASP's mean charges of an element differed by 0.01 e in the median, and by about 0.3 e at most, in perchlorates, where our DFT code's match a calculation with all the electrons."}, "notes": ["A Bader charge is not an oxidation state: in a salt it's usually smaller, and in an alloy it also counts how the atoms share the space.", "Our own script averages the atoms' charges, and gives any maximum of the density on a bond between two like atoms of a non-metal or metalloid to those atoms.", "The values leave out spin–orbit coupling.", "The remaining notes are on the crystal's structure and ground state.", "The gap in r²SCAN+rVV10 is typically 20 to 30% too narrow, by our tests."], "structure": {"cell": {"a": 7.601, "b": 4.292, "c": 11.903}, "sites": [["Sn", "4c", 0.1329, 0.25, 0.1013], ["C", "4c", 0.4314, 0.25, 0.8929], ["N", "4c", 0.3145, 0.25, 0.9575], ["S", "4c", 0.0862, 0.25, 0.7002], ["F", "4c", 0.4215, 0.25, 0.5272]], "relaxed_in": "r²SCAN+rVV10", "starting_structure": "a calculated one from the Materials Project"}, "values": {"mean_charges_e": {"Sn": 1.51, "C": 0.55, "N": -1.46, "S": 0.2, "F": -0.8}, "mean_basin_volumes_Å3": {"Sn": 23.1, "C": 11.4, "N": 19.6, "S": 27.7, "F": 13.6}}, "ground_state": {"method": "r²SCAN+rVV10", "program": "our DFT code", "energy_above_hull_meV_per_atom": 246, "magnetic_order": "none"}, "run_times": {"this_property": ["Our DFT code, r²SCAN+rVV10 single point with Bader charges (20 atoms, 120 k-points): 9 s on 16 vCPUs (AMD EPYC)."]}}